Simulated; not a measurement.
{"film": "Ni2Al3", "face": "Ni₂Al₃(10-11)", "precursor": "Ni(CH2CHCH2)2", "co_reactants": ["AlH3(N(CH3)3)"], "about": "A calculated cycle of thermal atomic layer deposition (ALD), in growth on one face of the film itself, so it says nothing of nucleation on another material. Its values are calculated, and use a measurement only where they say so. The precursor and the process may never have been tried, and volatility wasn't calculated. * marks an adsorbed species, (g) a gas and (s) a solid. Formulas show which atoms are joined, and no multiple bonds.", "caveat": "In rev-vdW-DF2's tests of this slab with Cl, CO and an adatom, a finer k-mesh than the energies' moved an energy of adsorption by up to 0.01 eV (0.9%), a wider cell (where the site was the same) by 0.01 eV (0.9%), and more held layers by 0.04 eV (2.9%), where the percentages are of those energies' mean size.", "series": ["Thermal ALD on Ni₂Al₃(10-11) with AlH3(N(CH3)3), in which the metal's precursor changes", "Thermal ALD on Ni₂Al₃(10-11) from Ni(CH2CHCH2)2, in which the co-reactant changes", "Thermal ALD from Ni(CH2CHCH2)2 and AlH3(N(CH3)3), in which the film or its face changes"], "conditions": "Ni(CH2CHCH2)2 at 10 Pa for 2 s, then AlH3(N(CH3)3) at 100 Pa for 10 s, each followed by 5 s in vacuum.", "method": {"slab": "The slab was cut from the crystal at rev-vdW-DF2's lattice (a = 4.023, c = 4.895 Å), and is 8.5 Å thick, with its lowest 56% of atoms held and Al outermost. In rev-vdW-DF2 it had the lowest surface energy of 27 endings of 9 low-index faces that aren't polar, each in its smallest cell, at chemical potentials midway between those of the film's equilibria with its two neighbouring solids.", "dft": "Plane-wave PAW DFT in our DFT code. Each adsorbed fragment and each step was calculated alone on a slab about 11 to 14 Å wide. Learned potentials proposed poses and paths, and rev-vdW-DF2 gave the structures and the adsorbates' harmonic vibrations. r²SCAN+rVV10, optB88-vdW and RPBE are single points on those. optB88-vdW is close kin to rev-vdW-DF2, so their agreement shows little. RPBE has no dispersion, and can leave a molecule unbound on those structures, which acts as a false barrier to its landing, so its kinetics means little for bulky precursors.", "network": "The steps were listed by rule: the loss of each ligand, the scissions of small fragments, chosen transfers of H and of ligands, and the ways to volatile products. A step outside that list may be faster. A metal complex or silane that any of our cycles doses is taken only in the pose in which it lands, even where a step makes it on the face. Some have a form that is lower by 0.2 to about 2 eV, so such a step can be far too slow. A larger ligand breaks down only by the one or two routes that a rough search with the learned potential PET-MAD found easiest, and takes H in one order. That choice matters: for one Ru precursor, adding other cycles' carbon fragments cut the growth 7 to 600 times, and the precursor's own deposition thousands of times. The co-reactant by itself runs on all this cycle's steps, which depend on the precursor's ligands, so its own deposit, and whether growth counts as self-limited, can differ greatly between cycles on one face.", "rates": "Harmonic transition-state theory, on the adsorbates' own modes less a saddle's lowest, with those under 50 cm⁻¹ raised to that, and ideal gases with their full entropy. There's no tunnelling, and equivalent paths count once. Diffusion and a molecule's landing in its adsorbed state are assumed to have no barrier. An atom joins or leaves a solid, with no barrier, as a bare adatom. On a flat face a lone one usually lies well above the solid, so the last ligand may leave more easily at a real step or island. A metal atom can also do so with one of the face's O, as at a kink, and in a further run with one halogen. Either can give etching, which may or may not be real. Where DFT's layers of a compound film's own elements, or of Al or Zn, gather into islands, atoms also pass straight between those and the solids, which can speed etching as well as growth, though a step's values are a lone adatom's. Other atoms first have to leave theirs.", "simulation": "Our own mean-field rate equations, with 15 sites a nm² and nothing fitted to measurements, ran from the clean face for up to 100 cycles. Residues can go on building up for thousands, so even a growth that isn't marked as still changing may later fall, or stop. By-products never return, one with a metal, Si or B but no C or H leaves no faster than its vapour pressure in that functional allows (where it isn't also a reactant, and the calculated solids and 100 Pa of O2 can make it up; RPBE's is often many powers of ten above the others', and can give false etching), and the face keeps its structure. In a cycle, residues stay on top and block the face, and a solid that their chemical potentials favour is only noted. The precursor was also run by itself, on the steps that all its cycles on this face share, and once more with its metal's carbides, nitrides, oxides and phosphides free to grow and one atomic layer of the film within reach. Any carbon of its own can also become graphite, with no barrier, in a third such run, and in no other. In those three its own O, and its N except on a nitride, are crowded as its other fragments are. No other solid has a surface of its own, so the model can miss the growth of an oxide that ends a real window. The cycles ended sooner only where they repeated exactly, or were very slow to integrate. Any others are marked as still changing if their deposit varied by over 5% plus 0.005 atoms a nm² in the last 30, unless they swing. A swing's mean can depend on the time steps. The metal and each calculated compound of the film's two elements can grow, with no barrier to nucleation or to mixing, though a bare metal atom reaches a compound only through its pure solid, and one atomic layer of the earlier film can react in each cycle, or in the whole of a reactant's run by itself. Many windows rest on that depth. Bare foreign adatoms that are under 1e-20 a site name no solid, unless the face also holds islands of them, or bare carbon chains.", "crowding": "A fragment's binding weakens as in DFT's layers of it, or of one with the same two or more atoms other than H, and steeply beyond the densest, which a small cell can make too sharp for a large ligand. Any other, and NH3, is raised by the layer's spreading pressure times its van der Waals footprint, and if it's volatile by at most its binding. Any attraction in DFT's layers is left out, unless single atoms gather into islands. A gas with a calculated vapour pressure counts as volatile above 1e-4 Pa, a sharp switch that can itself start or stop the growth. Only this cycle's own layers lend their curves, so another cycle on this face may crowd the same fragment differently. A molecule that may lie on top of the layer takes almost no room, so one that evaporates slowly can pile up past a layer. A metal complex's saddle is raised as its reactants are, and any other by the mean of its two sides. There are no hydrogen bonds between unlike species, so NH3 and H2O are hindered too much. In 5678 of our rev-vdW-DF2 calculations of a fragment or a saddle in a layer of another, made after this rule was chosen, the mean rise was 0.52 eV, and 0.80 eV by this rule, whose mean error was 0.50 eV (77% of the rises' mean size). 40% of those layers were of O, CO, Cl or F, and 75% on pure metals. A full layer can jam, since a step's products need their whole size in it, which can give a false lack of growth. Growth can be very sensitive to those sizes: making one residue 7% smaller cut one cycle's a hundredfold, and giving fragments that differ only in H their own sizes, in place of one, moved some onsets by over 200 K, in several functionals alike. The model also assumes that H crowds only H, that bare metal atoms crowd only each other, that a co-reactant's own O, N, halogen, Si, B, Al or Zn species crowd only each other (but for O beside a halide or oxide precursor), and that all the rest crowd each other. In DFT's layers those groups do crowd each other. The assumption stands in for a real layer's defects and for reactions on top of it, so the groups' amounts can add up to more than a real face holds. One further run has a single group. Where a layer was calculated in two cells, and its lone fragment binds more strongly in the wider one than in the narrower, that gain is left out, as is any smaller repulsion. Once off its Al, the alane's amine is crowded with the precursor's residues, on its own layer's curve, but is raised by at most its binding."}, "checks_against_measurements": ["This model missed our pass mark against published processes (70% of each outcome right, and temperatures within 50 K, better than guessing their median and 75% in order). So did an earlier version, whose cases guided its changes. It ran at its own doses, on flat faces, and is fitted to no case, but wasn't built blind to any. Growth counted, self-limited or not, at any temperature that the paper tried, unless one foreign solid stayed favoured. The figures are rev-vdW-DF2's. Its new cases are too few for a pass. Of 6 processes that grew the metal, it grew it in 3, but all of those are just old cases with one more dose. In 6 that grew an oxide or a nitride, it grew no metal, but nothing else either. For 7 precursors, its temperatures of decomposition were a mean 219 K from the published ones (42% of the absolute temperature; +162 K with its sign), or 120 K (23%; +40 K) if their carbon can become graphite, against 85 K for guessing their median. Many of the published ones are only upper bounds, and one is disputed. On the old cases, which are no test of the changes, it grew the metal in 19 of the 24 that did (RPBE in 4, and rev-vdW-DF2 in 2 if every adsorbate crowds every other), and wrongly in 3 of the 11 that didn't. It was off by 78 K (16%; +58 K) in 18 lowest reported temperatures of growth, against 47 K for guessing, and by 267 K (50%; +255 K) in 8 of decomposition, or 126 K (24%; +37 K) with graphite, against 86 K. Temperatures outside 50 to 650 °C count as those ends, and without graphite 9 of the 15 precursors didn't decompose below 650 °C. Most of the processes that grew the metal burn the ligands of Ru, Rh or Ir, and none confirms the model's growth from a chloride, or of a silicide or an aluminide.", "The model also missed our pass mark on published processes for Co, Cu, Ni, Pt, W and four nitrides, with no silicide or aluminide among them. They were listed beforehand, but the model was then changed after runs on closely related cycles, and a few weren't calculated. In rev-vdW-DF2 it grew the metal in 13 of 15 that did (7 if every adsorbate crowds every other, and 4 in RPBE), though two of those were only a Cu precursor's own decomposition. The count stayed at 13 until more of nitrogen's steps were added, which made it 14, but that came after these results had been seen, so the gain is no test. It grew the metal in just 2 of 12 more that had been set aside as poorer tests. It grew a conducting nitride in 2 of 10 that did, and only from 450 °C. Of 28 that gave an oxide, another nitride or nothing, it wrongly grew the conductor in 11 (4 with that crowding), and nothing in 14. With O₂ or O₃ as the only co-reactant, all 12 processes of Co, Cu, Ni and W really gave oxides, but it gave the metal in 7. It was off by a mean 122 K (23% of the absolute temperature; +89 K with its sign) in 11 lowest reported temperatures of growth, most of all on the nitrides, against 79 K for guessing their median. In 11 temperatures of decomposition, many only bounds and none on Cu or Ni, it was off by 264 K (51%; +264 K), or 135 K (26%; +84 K) with graphite, against 66 K. Those figures count as 650 °C the 2 that didn't grow below that, and the 7 that didn't decompose (1 with graphite).", "Against the tabulated enthalpies of 26 whole reactions of 12 precursors (halides, carbonyls and RuO₄), for each molecule of precursor, the mean absolute error was 1.57 eV (47% of the mean size) in rev-vdW-DF2, 1.59 (47%) in r²SCAN+rVV10, 1.94 (57%) in optB88-vdW and 1.76 (52%) in RPBE. Every one was too far uphill in every method, so the methods' spread doesn't show this error. VASP repeated three of them in all but RPBE, and was a further 0.05 to 0.36 eV uphill (2% to 13% of the error). In rev-vdW-DF2, 93 differences between them of over 0.3 eV (5.1 on average) were 15% off, and 95% had the right sign. So rev-vdW-DF2 missed our pass mark (0.5 eV and 15%). For 3 that burn two precursors' ligands, the mean absolute error was 5.53 eV (8.9% of the mean size) in rev-vdW-DF2, 4.46 (7.1%) in r²SCAN+rVV10, 5.67 (9.1%) in optB88-vdW and 4.88 (7.8%) in RPBE. So rev-vdW-DF2 missed our pass mark (the same).", "Against 15 barriers of small molecules on Ru, Rh, Ir and NiAl, derived from measurements (three are those of functionals that match molecular beams, one of them RPBE), the mean absolute error was 0.41 eV (46% of the mean size) in rev-vdW-DF2, 0.50 (55%) in r²SCAN+rVV10, 0.35 (39%) in optB88-vdW and 0.16 (18%) in RPBE. On average rev-vdW-DF2 put the 7 from the gas 0.56 eV (77%) too low, the 5 splittings on the surface 0.29 eV (31%) too low and the 3 recombinations 0.28 eV (22%) too high. In rev-vdW-DF2, 29 differences between them of over 0.2 eV (0.87 on average) were 58% off, and 86% had the right sign. So rev-vdW-DF2 missed our pass mark (0.2 eV and 25%, with differences under 50% off and 85% right in sign). RPBE met it. Trends between faces are barely tested. No measured case had a halogen, a precursor or a large ligand, or was on Mo or a silicide.", "Against 9 binding energies of H, O and small molecules on Ru, Rh and Ir, derived from measurements, the mean absolute error was 0.33 eV (29% of the mean size) in rev-vdW-DF2, 0.49 (43%) in r²SCAN+rVV10, 0.33 (29%) in optB88-vdW and 0.29 (25%) in RPBE. In rev-vdW-DF2, all of them were too strong. RPBE's error is mostly that of NH₃ and two alkanes, which it binds too weakly or not at all. In rev-vdW-DF2, 7 differences between them of over 0.2 eV (0.61 on average) were 25% off, and 100% had the right sign. So rev-vdW-DF2 missed our pass mark (0.2 eV and 25%, with differences under 50% off and 85% right in sign). Trends between faces are barely tested. No measured case had a halogen, a precursor or a large ligand, or was on Mo or a compound."], "this_network": {"fragments": 63, "steps": {"with a saddle": 97, "with an estimated top": 1}, "layers": 15}, "how_steps_are_given": "Each functional's list is the reaction energy and the barrier (electronic, in eV), and log10 of the rate constant per second at 200, 300 and 400 °C. All are for the bare face, and count from reactants that lie apart, so crowding changes them. A rate is the constant times each reactant's coverage, and a landing's is for one site at its dose's pressure. The bonds and the prefactor are rev-vdW-DF2's, and the prefactor goes with the electronic barrier at 300 °C. The lists of fastest steps rank only scissions, chosen transfers and desorption, and not additions or most other reverse steps, which may be faster.", "cycle": {"simulation": "rev-vdW-DF2's at 50 °C", "outcome": "the cycles deposit an excess of the co-reactant's metal, off the film's composition, with solid Al4C3 favoured; the co-reactant by itself, from the clean face, goes on depositing its own metal", "its last cycle's balance for each Ni atom, to two figures, without traces but with side reactions, which an endless supply of gas can make huge": "230 AlH3(N(CH3)3)(g) + Ni(CH2CHCH2)2(g) → 0.018 Ni2Al3(s) + 0.96 NiAl3(s) + 230 Al(s) + 1.2 AlH2(CH2CHCH2)(g) + 230 N(CH3)3(g) + 0.76 CH3CHCH2(g) + 350 H2(g)", "doubt": "For its gases to leave at 50 °C, the model's crowding has to weaken their binding: AlH2(CH2CHCH2)'s by at least 1.3 eV. On a real face they may stay, or react in another way.", "route": "One closed route along that cycle's net flows, for one unit of NiAl3. Others run beside it, so its net reaction needn't be the balance.", "net": {"reaction": "5 AlH3(N(CH3)3)(g) + Ni(CH2CHCH2)2(g) → NiAl3(s) + 2 AlH2(CH2CHCH2)(g) + 5 N(CH3)3(g) + 11/2 H2(g)", "electronic energy, and free energy at 200, 300 and 400 °C with each gas at 1 bar, in eV": {"rev-vdW-DF2": [-0.69, -5.01, -5.84, -6.67], "r²SCAN+rVV10": [-0.52, -4.84, -5.67, -6.5], "optB88-vdW": [-0.03, -4.36, -5.19, -6.02], "RPBE": [-1.67, -5.99, -6.82, -7.65]}, "agreement": "The functionals agree on the sign at 300 °C, where they differ by up to 1.63 eV, or 28% of its mean size.", "by_other_methods": {"about": "Enthalpy at 298 K, partly from measurement. The gases and the solid's free atoms are in each method, in Gaussians, with rev-vdW-DF2's vibrations. The atoms condense by their elements' measured enthalpies of sublimation (CRC Handbook, 2000), and a compound forms from its elements in rev-vdW-DF2. It has no spin–orbit coupling, whose lowering of a heavy atom would put deposition further downhill. No rate or simulation uses it. Against the tabulated enthalpies of 12 reductions of gaseous halides and oxides by H₂, the mean absolute error was 0.46 eV (20% of the mean size) in ωB97M-V, 0.55 (23%) in ωB97M(2) and 0.35 (15%) in CCSD(T). So ωB97M-V missed our pass mark (0.5 eV and 15%). On the 26 reactions by which the slabs' methods were checked, the mean absolute error was 0.72 eV (21% of the mean size) in ωB97M-V, 0.85 (25%) in ωB97M(2) and 0.32 (9.4%) in CCSD(T). On the 3 that burn ligands, the mean absolute error was 1.68 eV (2.7% of the mean size) in ωB97M-V, 1.68 (2.7%) in ωB97M(2) and 0.32 (2.1%) in CCSD(T) (on the 1 that gave a value). No scored case had Rh or Ir. The double hybrid ωB97M(2) can break down on Ni and Co complexes: it gives 4.0 eV for Ni(CO)4 → Ni + 4 CO, over twice CCSD(T)'s 1.9. No scored case had Co.", "enthalpy_at_25_°C_eV": {"CCSD(T)": 0.1, "ωB97M-V": -0.77, "ωB97M(2)": 1.13}}}, "doses": [{"dose": "Ni(CH2CHCH2)2", "sum": "2 Al(s) + Ni(CH2CHCH2)2(g) + 3 Al* + 2 H* → NiAl3(s) + 2 AlH(CH2CHCH2)*", "steps": [{"step": "Ni(CH2CHCH2)2(g) → Ni(CH2CHCH2)2*", "rev-vdW-DF2": [-3.34, 0.0, 3.8, 3.8, 3.8], "r²SCAN+rVV10": [-3.45, 0.0, 3.8, 3.8, 3.8], "optB88-vdW": [-3.48, 0.0, 3.8, 3.8, 3.8], "RPBE": [-2.15, 0.0, 3.8, 3.8, 3.8]}, {"step": "Ni(CH2CHCH2)2* → Ni(CH2CHCH2)* + CH2CHCH2*", "rev-vdW-DF2": [-0.89, 0.23, 10.1, 10.5, 10.8], "r²SCAN+rVV10": [-0.94, 0.25, 9.9, 10.4, 10.7], "optB88-vdW": [-0.88, 0.21, 10.3, 10.7, 11.0], "RPBE": [-0.97, 0.18, 10.6, 11.0, 11.2], "bonds_at_the_saddle": "Ni–C 2.78 Å", "log10_prefactor": 12.6}, {"step": "Ni(CH2CHCH2)* → Ni* + CH2CHCH2*", "rev-vdW-DF2": [0.06, 0.85, 3.9, 5.4, 6.5], "r²SCAN+rVV10": [0.36, 1.11, 1.1, 3.1, 4.6], "optB88-vdW": [-0.05, 0.74, 5.0, 6.4, 7.3], "RPBE": [0.15, 0.87, 3.6, 5.2, 6.4], "bonds_at_the_saddle": "Ni–C 3.35 Å", "log10_prefactor": 12.9}, {"step": "Al(s) → Al*", "times": "2", "reaction_energy_eV": {"rev-vdW-DF2": -0.08, "r²SCAN+rVV10": 0.0, "optB88-vdW": -0.17, "RPBE": -0.1}}, {"step": "Al* + CH2CHCH2* → Al(CH2CHCH2)*", "times": "2", "rev-vdW-DF2": [0.68, -0.8, 1.6, 3.3], "r²SCAN+rVV10": [0.66, 1.48, -2.9, -0.1, 1.8], "optB88-vdW": [0.7, 1.3, -0.9, 1.5, 3.2], "RPBE": [0.65, 1.39, -1.9, 0.7, 2.5], "bonds_at_the_saddle": "Al–C 3.66 Å", "log10_prefactor": 12.9}, {"step": "Al(CH2CHCH2)* + H* → AlH(CH2CHCH2)*", "times": "2", "rev-vdW-DF2": [-0.13, 0.23, 10.4, 10.8, 11.1], "r²SCAN+rVV10": [-0.22, 0.18, 11.0, 11.3, 11.5], "optB88-vdW": [-0.11, 0.27, 10.0, 10.5, 10.8], "RPBE": [-0.09, 0.24, 10.4, 10.8, 11.1], "bonds_at_the_saddle": "Al–H 3.01 Å", "log10_prefactor": 12.9}, {"step": "Ni* → Ni(s)", "reaction_energy_eV": {"rev-vdW-DF2": 0.06, "r²SCAN+rVV10": -0.2, "optB88-vdW": 0.13, "RPBE": 0.2}}, {"step": "1/3 Ni(s) + Al* → 1/3 NiAl3(s)", "times": "3", "reaction_energy_eV": {"rev-vdW-DF2": -0.47, "r²SCAN+rVV10": -0.54, "optB88-vdW": -0.41, "RPBE": -0.43}}]}, {"dose": "AlH3(N(CH3)3)", "sum": "5 AlH3(N(CH3)3)(g) + 2 AlH(CH2CHCH2)* → 2 Al(s) + 2 AlH2(CH2CHCH2)(g) + 3 Al* + 5 N(CH3)3(g) + 11/2 H2(g) + 2 H*", "steps": [{"step": "AlH3(N(CH3)3)(g) → AlH3(N(CH3)3)*", "times": "5", "rev-vdW-DF2": [-2.08, 0.0, 4.9, 4.9, 4.9], "r²SCAN+rVV10": [-2.41, 0.0, 4.9, 4.9, 4.9], "optB88-vdW": [-2.03, 0.0, 4.9, 4.9, 4.9], "RPBE": [-1.3, 0.0, 4.9, 4.9, 4.9]}, {"step": "AlH3(N(CH3)3)* → AlH2(N(CH3)3)* + H*", "times": "5", "rev-vdW-DF2": [0.09, 0.49, 9.1, 9.9, 10.5], "r²SCAN+rVV10": [0.17, 7.9, 8.9, 9.7], "optB88-vdW": [0.06, 0.49, 9.1, 9.9, 10.5], "RPBE": [0.03, 0.41, 9.9, 10.6, 11.1], "bonds_at_the_saddle": "Al–H 2.98 Å", "log10_prefactor": 14.2}, {"step": "AlH2(N(CH3)3)* → AlH(N(CH3)3)* + H*", "times": "3", "rev-vdW-DF2": [-0.09, 0.36, 9.9, 10.5, 11.0], "r²SCAN+rVV10": [-0.05, 0.44, 9.1, 9.8, 10.4], "optB88-vdW": [-0.12, 0.37, 9.8, 10.5, 10.9], "RPBE": [-0.23, 0.32, 10.4, 10.9, 11.3], "bonds_at_the_saddle": "Al–H 2.82 Å", "log10_prefactor": 13.7}, {"step": "AlH2(N(CH3)3)* → AlH2* + N(CH3)3*", "times": "2", "note": "Its top isn't a converged saddle, but is held where a learned potential's was.", "rev-vdW-DF2": [-0.08, 0.73, 6.8, 8.1, 9.0], "r²SCAN+rVV10": [0.02, 0.87, 5.2, 6.8, 7.9], "optB88-vdW": [-0.08, 0.66, 7.5, 8.7, 9.5], "RPBE": [0.09, 0.57, 8.4, 9.4, 10.1], "log10_prefactor": 14.5}, {"step": "AlH(N(CH3)3)* → Al(N(CH3)3)* + H*", "times": "3", "rev-vdW-DF2": [-0.28, 0.29, 10.0, 10.5, 10.9], "r²SCAN+rVV10": [-0.28, 0.33, 9.6, 10.2, 10.6], "optB88-vdW": [-0.31, 0.26, 10.4, 10.8, 11.1], "RPBE": [-0.38, 0.35, 9.3, 9.9, 10.4], "bonds_at_the_saddle": "Al–H 3.05 Å", "log10_prefactor": 13.1}, {"step": "Al(N(CH3)3)* → Al* + N(CH3)3*", "times": "3", "rev-vdW-DF2": [-0.09, 0.68, 6.8, 7.9, 8.8], "r²SCAN+rVV10": [-0.04, 0.83, 5.1, 6.6, 7.7], "optB88-vdW": [-0.09, 0.65, 7.1, 8.3, 9.1], "RPBE": [0.21, 0.66, 7.0, 8.2, 9.0], "bonds_at_the_saddle": "Al–N 3.43 Å", "log10_prefactor": 13.9}, {"step": "AlH(CH2CHCH2)* → Al(CH2CHCH2)* + H*", "times": "2", "rev-vdW-DF2": [0.13, 0.36, 9.7, 10.3, 10.8], "r²SCAN+rVV10": [0.22, 0.4, 9.3, 10.0, 10.5], "optB88-vdW": [0.11, 0.38, 9.5, 10.2, 10.7], "RPBE": [0.09, 0.33, 10.1, 10.6, 11.1], "bonds_at_the_saddle": "Al–H 3.01 Å", "log10_prefactor": 13.5}, {"step": "N(CH3)3* → N(CH3)3(g)", "times": "5", "rev-vdW-DF2": [1.11, 1.11, 6.1, 7.9, 9.2], "r²SCAN+rVV10": [1.2, 1.2, 5.1, 7.1, 8.5], "optB88-vdW": [1.15, 1.15, 5.6, 7.5, 8.8], "RPBE": [0.3, 0.3, 13.0, 13.1, 13.1], "log10_prefactor": 17.6}, {"step": "Al(CH2CHCH2)* → Al* + CH2CHCH2*", "times": "2", "rev-vdW-DF2": [-0.68, 6.0, 7.1, 7.9], "r²SCAN+rVV10": [-0.66, 0.82, 3.8, 5.3, 6.4], "optB88-vdW": [-0.7, 0.59, 6.2, 7.3, 8.0], "RPBE": [-0.65, 0.74, 4.6, 6.0, 6.9], "bonds_at_the_saddle": "Al–C 3.66 Å", "log10_prefactor": 12.5}, {"step": "AlH2* + CH2CHCH2* → AlH2(CH2CHCH2)*", "times": "2", "rev-vdW-DF2": [0.39, 0.77, 4.7, 6.2, 7.2], "r²SCAN+rVV10": [0.24, 0.77, 4.7, 6.2, 7.2], "optB88-vdW": [0.44, 0.77, 4.7, 6.1, 7.1], "RPBE": [0.4, 0.79, 4.5, 6.0, 7.0], "bonds_at_the_saddle": "Al–C 2.65 Å", "log10_prefactor": 12.9}, {"step": "AlH2(CH2CHCH2)* → AlH2(CH2CHCH2)(g)", "times": "2", "rev-vdW-DF2": [2.66, 2.66, -8.7, -3.8, -0.4], "r²SCAN+rVV10": [2.92, 2.92, -11.4, -6.0, -2.3], "optB88-vdW": [2.65, 2.65, -8.5, -3.7, -0.3], "RPBE": [1.77, 1.77, 0.8, 4.0, 6.2], "log10_prefactor": 19.6}, {"step": "2 H* → H2*", "times": "11/2", "rev-vdW-DF2": [0.8, 1.05, 2.4, 4.2, 5.6], "r²SCAN+rVV10": [0.92, 1.19, 0.9, 3.0, 4.5], "optB88-vdW": [0.87, 1.13, 1.5, 3.5, 5.0], "RPBE": [0.73, 1.05, 2.3, 4.2, 5.6], "bonds_at_the_saddle": "H–H 0.92 Å", "log10_prefactor": 13.4}, {"step": "H2* → H2(g)", "times": "11/2", "rev-vdW-DF2": [0.05, 0.05, 11.5, 11.4, 11.3], "r²SCAN+rVV10": [0.05, 0.05, 11.5, 11.4, 11.3], "optB88-vdW": [0.06, 0.06, 11.3, 11.3, 11.2], "RPBE": [-0.01, 0.0, 12.1, 11.9, 11.8], "log10_prefactor": 11.8}, {"step": "Al* → Al(s)", "times": "2", "reaction_energy_eV": {"rev-vdW-DF2": 0.08, "r²SCAN+rVV10": 0.0, "optB88-vdW": 0.17, "RPBE": 0.1}}]}]}, "competing_reactions": {"fastest_steps_of_each_reactant_and_ligand": {"Ni(CH2CHCH2)2*": [{"step": "Ni(CH2CHCH2)2* → Ni(CH2CHCH2)* + CH2CHCH2*", "values": "as above"}, {"step": "Ni(CH2CHCH2)2* → Ni(CH2CHCH2)(CH2CHCH)* + H*", "rev-vdW-DF2": [-0.69, 0.81, 5.9, 7.1, 7.9], "r²SCAN+rVV10": [-0.81, 0.82, 5.7, 7.0, 7.8], "optB88-vdW": [-0.68, 0.82, 5.7, 6.9, 7.8], "RPBE": [-0.67, 0.93, 4.5, 6.0, 7.0], "bonds_at_the_saddle": "C–H 1.60 Å", "log10_prefactor": 14.2}, {"step": "Ni(CH2CHCH2)2* + H* → Ni(CH2CHCH2)* + CH3CHCH2*", "rev-vdW-DF2": [-0.81, 1.33, -1.1, 1.3, 3.0], "r²SCAN+rVV10": [-0.86, 1.35, -1.3, 1.1, 2.9], "optB88-vdW": [-0.74, 1.42, -2.1, 0.5, 2.4], "RPBE": [-1.0, 1.34, -1.3, 1.2, 2.9], "bonds_at_the_saddle": "Ni–C 2.51 Å, C–H 1.50 Å", "log10_prefactor": 13.0}, {"step": "Ni(CH2CHCH2)2* → Ni(CH2CHCH2)2(g)", "rev-vdW-DF2": [3.34, 3.34, -18.1, -12.0, -7.8], "r²SCAN+rVV10": [3.45, 3.45, -19.3, -13.0, -8.7], "optB88-vdW": [3.48, 3.48, -19.7, -13.3, -8.9], "RPBE": [2.15, 2.15, -5.4, -1.6, 1.1], "log10_prefactor": 17.3}], "AlH3(N(CH3)3)*": [{"step": "AlH3(N(CH3)3)* → AlH2(N(CH3)3)* + H*", "values": "as above"}, {"step": "AlH3(N(CH3)3)* → AlH3* + N(CH3)3*", "rev-vdW-DF2": [0.0, 1.03, 3.4, 5.3, 6.5], "r²SCAN+rVV10": [0.12, 1.18, 1.8, 3.9, 5.4], "optB88-vdW": [-0.01, 1.02, 3.5, 5.3, 6.6], "RPBE": [0.14, 0.92, 4.6, 6.2, 7.3], "bonds_at_the_saddle": "Al–N 3.23 Å", "log10_prefactor": 14.3}, {"step": "AlH3(N(CH3)3)* → AlH3(N(CH3)3)(g)", "rev-vdW-DF2": [2.08, 2.08, -3.2, 0.5, 3.0], "r²SCAN+rVV10": [2.41, 2.41, -6.8, -2.5, 0.5], "optB88-vdW": [2.03, 2.03, -2.7, 0.9, 3.4], "RPBE": [1.3, 1.3, 5.1, 7.3, 8.8], "log10_prefactor": 18.7}], "CH2CHCH2*": [{"step": "CH2CHCH2* → CH2CHCH* + H*", "rev-vdW-DF2": [0.15, 1.32, 1.0, 3.2, 4.8], "r²SCAN+rVV10": [0.07, 1.4, 0.2, 2.6, 4.2], "optB88-vdW": [0.13, 1.33, 1.0, 3.2, 4.8], "RPBE": [0.14, 1.32, 1.0, 3.2, 4.8], "bonds_at_the_saddle": "C–H 1.60 Å", "log10_prefactor": 14.8}], "N(CH3)3*": [{"step": "N(CH3)3* → N(CH3)3(g)", "values": "as above"}, {"step": "N(CH3)3* → CH3N(CH2)CH3* + H*", "rev-vdW-DF2": [-0.57, 1.21, 1.5, 3.4, 4.8], "r²SCAN+rVV10": [-0.63, 0.7, 2.7, 4.2], "optB88-vdW": [-0.64, 1.25, 1.1, 3.1, 4.5], "RPBE": [-0.49, 1.34, 0.1, 2.3, 3.8], "bonds_at_the_saddle": "C–H 1.51 Å", "log10_prefactor": 14.1}]}, "the_precursor_alone": {"about": "One dose and purge of the precursor on the clean face at 400 °C, in rev-vdW-DF2's simulation.", "gases_given_off_less_taken_up_per_nm2": {"H2(g)": 5.6, "Ni(CH2CHCH2)2(g)": -3.0, "C2H2(g)": 0.81, "CH3CHCH2(g)": 0.37}, "left_on_each_nm2": {"CHCHCH*": 4.2, "C*": 0.72, "CH2CCH*": 0.41, "Ni*": 0.34, "Al(CH2CHCH2)*": 0.32, "CH*": 0.084}, "one_of_its_routes": "Ni2Al3(s) + Ni(CH2CHCH2)2(g) → 3 NiAl(s) + 2 CHCHCH* + 2 H2(g)", "steps": [{"step": "Ni(CH2CHCH2)2(g) → Ni(CH2CHCH2)2*", "values": "as above"}, {"step": "Ni(CH2CHCH2)2* → Ni(CH2CHCH2)* + CH2CHCH2*", "values": "as above"}, {"step": "Ni(CH2CHCH2)* → Ni(CH2CHCH)* + H*", "rev-vdW-DF2": [0.05, 1.01, 3.4, 5.0, 6.1], "r²SCAN+rVV10": [0.13, 1.09, 2.7, 4.3, 5.6], "optB88-vdW": [-0.06, 1.03, 3.3, 4.9, 6.0], "RPBE": [0.15, 1.17, 1.7, 3.6, 4.9], "bonds_at_the_saddle": "C–H 1.66 Å", "log10_prefactor": 13.9}, {"step": "Ni(CH2CHCH)* → Ni* + CH2CHCH*", "rev-vdW-DF2": [0.16, 0.52, 7.4, 8.4, 9.0], "r²SCAN+rVV10": [0.29, 0.6, 6.5, 7.6, 8.4], "optB88-vdW": [0.13, 0.51, 7.5, 8.4, 9.1], "RPBE": [0.14, 0.53, 7.2, 8.2, 8.9], "bonds_at_the_saddle": "Ni–C 2.54 Å", "log10_prefactor": 12.9}, {"step": "CH2CHCH2* → CH2CHCH* + H*", "values": "as above"}, {"step": "CH2CHCH* → CHCHCH* + H*", "times": "2", "rev-vdW-DF2": [-0.25, 1.1, 3.0, 4.8, 6.1], "r²SCAN+rVV10": [-0.31, 1.26, 1.3, 3.4, 4.9], "optB88-vdW": [-0.31, 1.07, 3.4, 5.1, 6.3], "RPBE": [-0.08, 1.21, 1.9, 3.9, 5.3], "bonds_at_the_saddle": "C–H 1.71 Å", "log10_prefactor": 14.5}, {"step": "2 H* → H2*", "times": "2", "values": "as above"}, {"step": "H2* → H2(g)", "times": "2", "values": "as above"}, {"step": "Ni* → Ni(s)", "values": "as above"}, {"step": "Ni2Al3(s) → 2 NiAl(s) + Al*", "reaction_energy_eV": {"rev-vdW-DF2": 0.41, "r²SCAN+rVV10": 0.47, "optB88-vdW": 0.44, "RPBE": 0.33}}, {"step": "1/3 Ni(s) + Al* → 1/3 NiAl3(s)", "times": "3", "values": "as above"}, {"step": "1/2 NiAl3(s) → 1/2 NiAl(s) + Al*", "times": "2", "reaction_energy_eV": {"rev-vdW-DF2": 0.09, "r²SCAN+rVV10": 0.14, "optB88-vdW": 0.04, "RPBE": 0.05}}]}, "by_thermodynamics": {"about": "Each reactant's most favourable overall reaction by itself or with the film, whatever its rate, among the calculated solids and this network's gases, by rev-vdW-DF2's free energy at 300 °C.", "Ni(CH2CHCH2)2": {"reaction": "Ni2Al3(s) + Ni(CH2CHCH2)2(g) → 3 NiAl(s) + 7/2 C(s) + 5/2 CH4(g)", "electronic energy, and free energy at 200, 300 and 400 °C with each gas at 1 bar, in eV": {"rev-vdW-DF2": [-4.69, -5.51, -5.67, -5.83], "r²SCAN+rVV10": [-4.87, -5.7, -5.86, -6.01], "optB88-vdW": [-4.6, -5.43, -5.59, -5.74], "RPBE": [-4.11, -4.94, -5.1, -5.25]}, "agreement": "The functionals agree on the sign at 300 °C, where they differ by up to 0.76 eV, or 14% of its mean size."}, "AlH3(N(CH3)3)": {"reaction": "AlH3(N(CH3)3)(g) → AlN(s) + 3 CH4(g)", "electronic energy, and free energy at 200, 300 and 400 °C with each gas at 1 bar, in eV": {"rev-vdW-DF2": [-4.87, -5.97, -6.21, -6.44], "r²SCAN+rVV10": [-5.29, -6.39, -6.63, -6.86], "optB88-vdW": [-4.94, -6.04, -6.27, -6.5], "RPBE": [-4.98, -6.09, -6.32, -6.55]}, "agreement": "The functionals agree on the sign at 300 °C, where they differ by up to 0.42 eV, or 7% of its mean size."}}, "decomposition_in_the_gas": {"method": "Single points in Gaussian bases in our DFT code, on PBE0-D3(BJ) structures, for the single steps that a search with the learned potential OrbMol-v2 found likeliest. Saddles have transition-state theory's rates, and bonds that break without one a ceiling, from rejoining at every collision. The rates are for 10 Pa of the vapour in 100 Pa of N2, and are forward ones alone, so less is lost where the products rejoin. Surfaces, chains and routes of several steps aren't counted, and can be far faster. Against 5 measured rates of silanes' and aluminium alkyls' eliminations at high pressure, the rates were off by a mean factor of 18.1 in ωB97M-V, 19.8 in PBE0-D3(BJ) and 86.0 in r²SCAN-D4. As free-energy barriers, in ωB97M-V, 8 differences between them of over 0.2 eV (0.68 on average) were 29% off, and 100% had the right sign. So ωB97M-V missed our pass mark (tenfold, with differences under 50% off and 85% right in sign). No transition metal's rate was checked, nor the slowing at low pressure. These rates aren't in the simulation.", "Ni(CH2CHCH2)2": {"fastest_at_400_°C": "Ni(CH2CHCH2)2 → Ni + CH2CHCH2CH2CHCH2", "doubts": ["Some of these results are doubtful; see the notes after them."], "log10 of a ceiling on the calculated channels' forward rate per second at 200, 300 and 400 °C": {"ωB97M-V": [-9.1, -4.5, -1.2], "PBE0-D3(BJ)": [-11.0, -6.0, -2.5], "r²SCAN-D4": [-18.6, -11.8, -7.0], "ωB97M(2)": [-25.7, -17.7, -12.1], "CCSD(T)": [-18.4, -12.1, -7.7]}, "notes_on_the_results": {"doubts": ["The fastest channel, Ni(CH2CHCH2)2 → Ni + CH2CHCH2CH2CHCH2, needs a change of spin, so its real rate may be lower by many powers of ten.", "ωB97M-V's energy of Ni(CH2CHCH2)2 → Ni + CH2CHCH2CH2CHCH2 is 84 kJ/mol below CCSD(T)'s 334 (both electronic), so the main value is unsure.", "The energy of Ni(CH2CHCH2)2 → Ni + CH2CHCH2CH2CHCH2 by ωB97M(2) lies 66 kJ/mol outside the other functionals' 250 to 357 (all electronic). Either side may be wrong."]}}, "AlH3(N(CH3)3)": {"fastest_at_400_°C": "AlH3(N(CH3)3) → AlH3 + N(CH3)3", "log10 of a ceiling on the calculated channels' forward rate per second at 200, 300 and 400 °C": {"ωB97M-V": [2.3, 4.2, 5.3], "PBE0-D3(BJ)": [2.3, 4.2, 5.3], "r²SCAN-D4": [2.0, 4.1, 5.2], "ωB97M(2)": [2.2, 4.2, 5.3], "CCSD(T)": [2.1, 4.1, 5.3]}}}}, "simulated_growth": {"about": "Simulated every 25 °C. Growth is the metal's atoms a nm² in the last cycle, and counts from 0.15. It's unlimited, as in chemical vapour deposition, if it's over 30 or if a dose of the precursor by itself still deposits over a quarter as much after 200 to 1,900 s of it, on the shared steps, which lack any traps or routes that this cycle's add. That deposit may then still be changing, by tenfold or more. What one reactant deposits otherwise is named at about that share, and etching is a net loss of the metal. Such rates assume an endless supply of gas. Self-limited growth needn't be saturated, since the cycle may clear the residues that stop a reactant by itself. A window is where growth is self-limited, the metal's share of the deposit is within 9 at.% of the film's, the precursor doesn't go on depositing with its residues, and no foreign solid is named. One is named only if it's favoured at the end of every dose (in unlimited growth, of the precursor's), among the elements and the incomplete set of compounds, nearly all binary, that were calculated. The face also has to hold over one atom a nm² of each of its foreign elements, even if only in whole ligands, so a solid may be favoured within a window too. Of several, the one that gains most for each of its atoms is named, though another may be more stable. All four functionals put every checked deposition from a halide, a carbonyl or RuO4 too far uphill, by about half of its enthalpy's mean size, so a lack of growth, or etching, may be false even where they agree.", "doubt": "Any metal from the precursor by itself grows at this compound face's rates, though it would soon cover the face, so such growth may be false. As the precursor lands, a ligand already lets go of much of its hold on the metal, so its binding includes that, and its first barriers aren't those of the whole molecule. Whether a search finds such a form is partly chance, and can make similar precursors' binding differ by over 2 eV. The precursor's carbon has no sink in the model's main runs, so any that stays shuts the face, and limits the growth by assumption. A lack of deposition by the precursor alone, or a window's upper end, is therefore no sign that it's stable. In the other limit, if its carbon can also become graphite with no barrier, which may be too easy, the precursor alone first goes on depositing at 375 °C in rev-vdW-DF2. Only bare C atoms and chains become graphite, so any other fragments can jam the face, and delay that by over 100 K. In rev-vdW-DF2 at 225 to 325 °C a dose converts or removes nearly all of the main solid in the one layer within reach, so with a deeper reach it might go on.", "rev-vdW-DF2": {"outcomes": {"50 to 75 °C": "the cycles deposit an excess of the co-reactant's metal, off the film's composition, with solid Al4C3 favoured; the co-reactant by itself, from the clean face, goes on depositing its own metal", "100 to 150 °C": "the cycles deposit an excess of the co-reactant's metal, off the film's composition, with solid C favoured; the co-reactant by itself, from the clean face, goes on depositing its own metal", "175 to 200 °C": "the cycles deposit an excess of the co-reactant's metal, off the film's composition, with solid Al4C3 favoured; the co-reactant by itself, from the clean face, goes on depositing its own metal", "225 °C": "the cycles deposit an excess of the co-reactant's metal, off the film's composition, with solid Al4C3 favoured; a dose converts or removes nearly all of the main solid within reach, so the amounts may depend on that assumed depth; the co-reactant by itself, from the clean face, goes on depositing its own metal", "250 to 325 °C": "the cycles deposit an excess of the co-reactant's metal, off the film's composition; a dose converts or removes nearly all of the main solid within reach, so the amounts may depend on that assumed depth; the co-reactant by itself, from the clean face, goes on depositing its own metal", "350 to 525 °C": "the cycles deposit an excess of the co-reactant's metal, off the film's composition, with solid AlN favoured; the co-reactant by itself, from the clean face, goes on depositing its own metal", "550 °C": "the cycles deposit an excess of the co-reactant's metal, off the film's composition, with solid AlN favoured; the co-reactant by itself, from the clean face, goes on depositing its own metal; the precursor by itself deposits more if its residues can form Ni3C (which is unstable to its elements at 300 °C, and so stands for an impure film)", "575 to 625 °C": "unlimited growth, off the film's composition, with solid C favoured; a dose converts or removes nearly all of the main solid within reach, so the amounts may depend on that assumed depth; the co-reactant by itself, from the clean face, goes on depositing its own metal; the precursor by itself deposits more if its residues can form Ni3C (which is unstable to its elements at 300 °C, and so stands for an impure film)", "650 °C": "unlimited growth, off the film's composition, with solid C favoured; the co-reactant by itself, from the clean face, goes on depositing its own metal; the precursor by itself deposits more if its residues can form Ni3C (which is unstable to its elements at 300 °C, and so stands for an impure film)"}, "°C": [100, 150, 200, 250, 300, 350, 400], "Ni in a cycle": [1.6, 2.5, 4.1, 4.2, 3.7, 3.3], "Al in a cycle": [12000000, 11000000, 11000000], "Ni from the precursor alone, with no sink for its carbon": [0, 0, 0, 0, 0, 0.0071, 0], "Ni from the precursor alone, if its residues can form solids, and its carbon graphite, with no barrier": [0, 0, 0, 0, 0, 0.019, 1.1], "atoms from AlH3(N(CH3)3) alone, in one dose after a long exposure of the clean face": [2700000, 830000], "still_changing_in_the_last_cycle": "175 and 375 to 450 °C", "C left in broken ligands by its first dose": [6.4, 7.3, 15, 15, 15, 15, 15]}, "r²SCAN+rVV10": {"outcomes": {"50 °C": "no growth of Ni2Al3; the co-reactant by itself, from the clean face, goes on depositing its own metal", "75 °C": "growth, off the film's composition, with solid Al4C3 favoured; the co-reactant by itself, from the clean face, goes on depositing its own metal", "100 °C": "the cycles deposit an excess of the co-reactant's metal, off the film's composition, with solid C favoured; the co-reactant by itself, from the clean face, goes on depositing its own metal", "125 °C": "the cycles deposit an excess of the co-reactant's metal, off the film's composition, with solid Al4C3 favoured; the co-reactant by itself, from the clean face, goes on depositing its own metal", "150 to 225 °C": "the cycles deposit an excess of the co-reactant's metal, off the film's composition, with solid C favoured; the co-reactant by itself, from the clean face, goes on depositing its own metal", "250 to 350 °C": "the cycles deposit an excess of the co-reactant's metal, off the film's composition, with solid Al4C3 favoured; the co-reactant by itself, from the clean face, goes on depositing its own metal", "375 to 400 °C": "the cycles deposit an excess of the co-reactant's metal, off the film's composition; the co-reactant by itself, from the clean face, goes on depositing its own metal", "425 to 600 °C": "the cycles deposit an excess of the co-reactant's metal, off the film's composition, with solid AlN favoured; the co-reactant by itself, from the clean face, goes on depositing its own metal", "625 °C": "unlimited growth, off the film's composition, with solid C favoured; the co-reactant by itself, from the clean face, goes on depositing its own metal; the precursor by itself deposits more if its residues can form Ni3C (which is unstable to its elements at 300 °C, and so stands for an impure film)", "650 °C": "unlimited growth, off the film's composition, with solid C favoured; a dose converts or removes nearly all of the main solid within reach, so the amounts may depend on that assumed depth; the co-reactant by itself, from the clean face, goes on depositing its own metal; the precursor by itself deposits more if its residues can form Ni3C (which is unstable to its elements at 300 °C, and so stands for an impure film)"}, "°C": [100, 150, 200, 250, 300, 350, 400], "Ni in a cycle": [0.98, 1.4, 1.1, 1.8, 2.9, 3.2, 3.0], "Al in a cycle": [33, 9700000, 11000000], "Ni from the precursor alone, with no sink for its carbon": [0, 0.012, 0, 0, 0, 0, 0], "Ni from the precursor alone, if its residues can form solids, and its carbon graphite, with no barrier": [0, 0.012, 0, 0, 0, 0, 0.042], "atoms from AlH3(N(CH3)3) alone, in one dose after a long exposure of the clean face": [34, 3600000, 4800000], "still_changing_in_the_last_cycle": "150 to 200 and 450 to 500 °C", "C left in broken ligands by its first dose": [2.9, 6.5, 12, 15, 15, 14, 14], "at_50_°C_where_the_cycles_give_no_growth": {"left_on_each_nm2": {"Al*": 5.9, "Ni(CH2CHCH2)*": 4.0, "H*": 3.9, "AlH3(N(CH3)3)*": 3.3}, "most_limiting_step": "Ni(CH2CHCH2)* → Ni* + CH2CHCH2*, in the dose and purge of AlH3(N(CH3)3). Its barrier on the bare face is 1.11 eV. Made ten times faster both ways, it raises the growth a few cycles later from 0.0038 to 0.04, the most of 16 tried that pile up no residue. Over the last 20 of 200 more cycles the mean growth is 0.04 with that haste, and 0.0038 without. It makes a bare adatom, which real growth may not need."}}, "optB88-vdW": {"outcomes": {"50 °C": "growth, off the film's composition, with solid Al4C3 favoured; the co-reactant by itself, from the clean face, goes on depositing its own metal", "75 °C": "the cycles deposit an excess of the co-reactant's metal, off the film's composition, with solid Al4C3 favoured; the co-reactant by itself, from the clean face, goes on depositing its own metal", "100 to 175 °C": "the cycles deposit an excess of the co-reactant's metal, off the film's composition, with solid C favoured; the co-reactant by itself, from the clean face, goes on depositing its own metal", "200 to 225 °C": "the cycles deposit an excess of the co-reactant's metal, off the film's composition, with solid Al4C3 favoured; the co-reactant by itself, from the clean face, goes on depositing its own metal", "250 to 350 °C": "the cycles deposit an excess of the co-reactant's metal, off the film's composition, with solid Al4C3 favoured; a dose converts or removes nearly all of the main solid within reach, so the amounts may depend on that assumed depth; the co-reactant by itself, from the clean face, goes on depositing its own metal", "375 to 450 °C": "the cycles deposit an excess of the co-reactant's metal, off the film's composition, with solid AlN favoured; a dose converts or removes nearly all of the main solid within reach, so the amounts may depend on that assumed depth; the co-reactant by itself, from the clean face, goes on depositing its own metal", "475 to 550 °C": "the cycles deposit an excess of the co-reactant's metal, off the film's composition, with solid AlN favoured; the co-reactant by itself, from the clean face, goes on depositing its own metal", "575 °C": "the cycles deposit an excess of the co-reactant's metal, off the film's composition, with solid AlN favoured; the co-reactant by itself, from the clean face, goes on depositing its own metal; the precursor by itself deposits more if its residues can form Ni3C (which is unstable to its elements at 300 °C, and so stands for an impure film)", "600 °C": "unlimited growth, off the film's composition, with solid C favoured; the co-reactant by itself, from the clean face, goes on depositing its own metal; the precursor by itself deposits more if its residues can form Ni3C (which is unstable to its elements at 300 °C, and so stands for an impure film)", "625 to 650 °C": "unlimited growth, off the film's composition, with solid C favoured; a dose converts or removes nearly all of the main solid within reach, so the amounts may depend on that assumed depth; the co-reactant by itself, from the clean face, goes on depositing its own metal; the precursor by itself deposits more if its residues can form Ni3C (which is unstable to its elements at 300 °C, and so stands for an impure film)"}, "°C": [100, 150, 200, 250, 300, 350, 400], "Ni in a cycle": [0.79, 1.4, 1.8, 3.9, 4.8, 4.6, 4.3], "Al in a cycle": [41000, 500000, 11000000, 11000000], "Ni from the precursor alone, with no sink for its carbon": [0.024, 0, 0, 0, 0, 0, 0.015], "Ni from the precursor alone, if its residues can form solids, and its carbon graphite, with no barrier": [0.024, 0, 0, 0, 0, 0.015, 1.1], "atoms from AlH3(N(CH3)3) alone, in one dose after a long exposure of the clean face": [1300000, 1200000], "still_changing_in_the_last_cycle": "150 to 175 and 450 to 475 °C", "C left in broken ligands by its first dose": [6.4, 7.6, 15, 15, 15, 15, 15]}, "RPBE": {"outcomes": {"50 to 275 °C": "the cycles deposit an excess of the co-reactant's metal, off the film's composition; the co-reactant by itself, from the clean face, goes on depositing its own metal", "300 °C": "the cycles deposit an excess of the co-reactant's metal, off the film's composition; a dose converts or removes nearly all of the main solid within reach, so the amounts may depend on that assumed depth; the co-reactant by itself, from the clean face, goes on depositing its own metal", "325 to 450 °C": "the cycles deposit an excess of the co-reactant's metal, off the film's composition; the co-reactant by itself, from the clean face, goes on depositing its own metal", "475 to 525 °C": "the cycles deposit an excess of the co-reactant's metal, off the film's composition; a dose converts or removes nearly all of the main solid within reach, so the amounts may depend on that assumed depth; the co-reactant by itself, from the clean face, goes on depositing its own metal", "550 to 575 °C": "unlimited growth, off the film's composition, with solid C favoured; a dose converts or removes nearly all of the main solid within reach, so the amounts may depend on that assumed depth; the co-reactant by itself, from the clean face, goes on depositing its own metal", "600 to 625 °C": "unlimited growth, off the film's composition, with solid C favoured; a dose converts or removes nearly all of the main solid within reach, so the amounts may depend on that assumed depth; the co-reactant by itself, from the clean face, goes on depositing its own metal; the precursor by itself deposits more if its residues can form Ni3C (which is unstable to its elements at 300 °C, and so stands for an impure film)", "650 °C": "unlimited growth, off the film's composition, with solid C favoured; the co-reactant by itself, from the clean face, goes on depositing its own metal"}, "°C": [100, 150, 200, 250, 300, 350, 400], "Ni in a cycle": [2.7, 2.7, 2.1, 2.4, 3.7, 3.2, 2.9], "Al in a cycle": [1100000, 4400000, 9200000], "Ni from the precursor alone, with no sink for its carbon": [0, 0.026, 0, 0, 0, 0, 0], "Ni from the precursor alone, if its residues can form solids, and its carbon graphite, with no barrier": [0, 0.026, 0, 0, 0, 0, 0.25], "atoms from AlH3(N(CH3)3) alone, in one dose after a long exposure of the clean face": [1100000, 4400000, 9200000], "still_changing_in_the_last_cycle": "50, 150 to 250 and 600 to 650 °C", "C left in broken ligands by its first dose": [3.7, 6.7, 7.8, 9.9, 10, 9.5, 5.8]}, "rev-vdW-DF2, if every adsorbate crowds every other": {"50 °C": "no growth of Ni2Al3; the co-reactant by itself, from the clean face, goes on depositing its own metal", "75 °C": "no growth of Ni2Al3, with solid Al4C3 favoured; the co-reactant by itself, from the clean face, goes on depositing its own metal", "100 to 350 °C": "no growth of Ni2Al3, with solid C favoured; the co-reactant by itself, from the clean face, goes on depositing its own metal", "375 to 425 °C": "unlimited growth, off the film's composition, with solid C favoured; the co-reactant by itself, from the clean face, goes on depositing its own metal", "450 °C": "the cycles deposit an excess of the co-reactant's metal, off the film's composition; a dose converts or removes nearly all of the main solid within reach, so the amounts may depend on that assumed depth; the co-reactant by itself, from the clean face, goes on depositing its own metal", "475 to 600 °C": "unlimited growth, off the film's composition, with solid C favoured; a dose converts or removes nearly all of the main solid within reach, so the amounts may depend on that assumed depth; the co-reactant by itself, from the clean face, goes on depositing its own metal", "625 °C": "unlimited growth, off the film's composition, with solid C favoured; the co-reactant by itself, from the clean face, goes on depositing its own metal", "650 °C": "unlimited growth, off the film's composition, with solid C favoured; the co-reactant by itself, from the clean face, goes on depositing its own metal; the precursor by itself deposits more if its residues can form Ni3C (which is unstable to its elements at 300 °C, and so stands for an impure film)"}}, "one_simulated_cycle": {"about": "Cycle 100 of rev-vdW-DF2's simulation at 50 °C, on each nm². Only the largest amounts are given.", "doses": [{"dose": "Ni(CH2CHCH2)2", "gases_given_off_less_taken_up": {"Ni(CH2CHCH2)2(g)": -0.29, "H2(g)": 0.27}, "left_after_its_purge": {"Al*": 12, "AlH(CH2CHCH2)*": 3.1, "H*": 2.1, "Ni(CH2CHCH2)(CH2CHCH)*": 2.1, "Al(CH2CHCH2)*": 0.081}, "change_in_solids": {"Al(s)": -0.9, "NiAl3(s)": 0.25}}, {"dose": "AlH3(N(CH3)3)", "gases_given_off_less_taken_up": {"H2(g)": 95, "AlH3(N(CH3)3)(g)": -64, "N(CH3)3(g)": 64, "AlH2(CH2CHCH2)(g)": 0.34, "CH3CHCH2(g)": 0.2, "Ni(CH2CHCH2)2(g)": 0.014}, "left_after_its_purge": {"Al*": 12, "H*": 2.7, "AlH(CH2CHCH2)*": 2.6, "Ni(CH2CHCH2)(CH2CHCH)*": 2.1, "AlH*": 0.35}, "change_in_solids": {"Al(s)": 64}}]}, "simulated_window_up_to_400_°C": {"rev-vdW-DF2": "none", "r²SCAN+rVV10": "none", "optB88-vdW": "none", "RPBE": "none", "agreement": "No functional has one.", "rev-vdW-DF2, if every adsorbate crowds every other": "none"}}